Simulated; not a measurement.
{"formula": "Hf2Ga2Al", "space_group": "C2/m", "property": "plasma frequency and Fermi velocity", "method": {"name": "r²SCAN", "program": "The DFT code and BoltzTraP2 26.3.1", "known_error": "In our tests on 28 metals, its plasma frequencies missed the measured ones by 13% in the median and were mostly too high, most of all in the magnets Fe and FeSn, at 1.7 and 2.6 times the measured."}, "notes": ["BoltzTraP2 interpolated the bands from 884 irreducible k-points. The sums over the Fermi surface are at 300 K, without spin–orbit coupling. The plasma frequency is Drude's, unscreened. All electrons are taken to have one mean free path λ, which isn't calculated. Correlations that make electrons heavier are left out."], "values": {"plasma_frequency_eV": 3.44, "rms_fermi_velocity_1e5_m_per_s": 4.45, "resistivity_times_mean_free_path_1e-16_ohm_m2": 19.6, "lowest_plasma_frequency_eV": 2.7, "highest_plasma_frequency_eV": 4.23, "resistivity_times_mean_free_path_along_best_axis_1e-16_ohm_m2": 13.5, "resistivity_times_mean_free_path_along_worst_axis_1e-16_ohm_m2": 30.0}, "structure": {"cell": {"a": 10.269, "b": 3.933, "c": 9.745, "beta": 115.94}, "sites": [["Hf", "4i", 0.0132, 0, 0.1815], ["Hf", "4i", 0.1921, 0, 0.6093], ["Ga", "4i", 0.3642, 0, 0.9396], ["Ga", "4i", 0.4611, 0, 0.6031], ["Al", "4i", 0.2936, 0, 0.1693]], "relaxed_in": "r²SCAN", "starting_structure": "a calculated one from the Alexandria database"}, "ground_state": {"method": "r²SCAN", "program": "dft", "energy_above_hull_meV_per_atom": 32, "magnetic_order": "none"}, "notes_on_the_results": {"notes": ["The plasma frequency is 4.23 eV at 8° from the normal to the ab plane, 3.23 at 8° from a and 2.70 along b, with a root mean square of 3.44. On their own k-mesh, these sums have 0.41 states per eV and atom at the Fermi level.", "The resistivity times λ is 13.5 × 10⁻¹⁶ Ω m² at 10° from the normal to the ab plane, 22.1 at 10° from a and 30.0 along b, with a harmonic mean of 19.6.", "The remaining notes are on the crystal's structure and ground state.", "The crystal lies 32 meV per atom above another structure of this formula, one from OQMD in space group Fdd2."]}, "run_times": {"this_property": ["r²SCAN single point with band energies, 5 runs (10 atoms, 288 k-points): from 10 s (bands at 134 k-points) to 43 s (bands at 884 k-points) on 16 vCPUs (Intel Xeon), summing to 1.8 min.", "BoltzTraP2, band interpolation and Boltzmann transport, 3 runs (10 atoms, 6 bands): from 2 s (134 irreducible k-points) to 5 s (884 irreducible k-points) on 4 vCPUs (Intel Xeon), summing to 10 s.", "Together these used 29 vCPU-minutes."]}}